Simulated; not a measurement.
{"material": "amorphous Si₇₃Sc₂₇ oxynitride with 21% N", "family": "silicate, aluminate and oxynitride glasses", "design": {"Al": 0, "Mg": 0, "Sr": 0, "La": 0, "Y": 0, "Sc": 27, "Ta": 0, "Ti": 0, "nitrogen": 21}, "nominal_atomic_percent": {"Si": 27.16, "Sc": 10.04, "O": 49.61, "N": 13.19}, "method": "A learned potential (a NEP fitted to r²SCAN) cooled 16 melts of about 400 atoms from 4047 K at 7 K/ps in LAMMPS. Anions were kept from pairing in the melts, and any percentage of N in the name is of the anions. The densities and neighbours are the potential's, at 300 K, over the 16 that stayed amorphous. The mean coordination counts the anions around a cation, which lie within 2.75 Å of Sc and 2.1 Å of Si, or 0.1 Å more for nitrogen. The neighbours are counted in the same way. The rest are means over small cells, which the potential quenched faster. r²SCAN in the DFT code relaxed the atoms without spin, in a cell whose volume the potential had set, and HSE06 was run on the result. A gap lies between a cell's highest filled and lowest empty levels at Γ, so tail and defect states count. The formation energy is from the elements' crystals and O₂ and N₂ molecules, with no correction. The quench is many orders of magnitude faster than any real melt's, and the glass has no hydrogen or pores, so a deposited film may be denser or lighter. This composition may crystallise, unmix or lose nitrogen when it is really melted.", "check_against_measurements": {"summary": "This method's density was compared with 56 measurements on bulk silicate, aluminate and oxynitride glasses, of which 23 were new after the potential's last refit. It was 4% low on average and 11% low at worst, in the only glass with Ta, and a change between two glasses was off by 3.7% (root mean square). Only one glass had Ti, and every one with nitrogen also had Mg, Sr, Sc, Y or La. The number density is the same quantity over the known mean mass, so it has the same errors. No deposited film was compared, and nor was any gap, formation energy or coordination number.", "properties": {"density": {"bar": "met", "least_change_taken_as_resolved": "8%"}, "number density": {"bar": "met", "least_change_taken_as_resolved": "8%"}}}, "density_g_per_cm3": {"mean": 2.784, "standard_error": 0.012}, "atoms_per_nm3": {"mean": 76.439, "standard_error": 0.333}, "mean_coordination": {"mean": 4.409, "standard_error": 0.009}, "formation_energy_ev_per_atom": {"mean": -2.663, "standard_error": 0.014}, "r2scan_gap_ev": {"mean": 3.321, "standard_error": 0.157}, "hse06_gap_ev": {"mean": 4.483, "standard_error": 0.15}, "each_glass_density_g_per_cm3": [2.667, 2.77, 2.865, 2.766, 2.777, 2.737, 2.84, 2.733, 2.782, 2.811, 2.847, 2.812, 2.765, 2.786, 2.806, 2.773], "neighbours": {"Sc": {"O": {"number": 4.502, "distance_angstrom": 2.167}, "N": {"number": 1.0, "distance_angstrom": 2.237}}, "Si": {"O": {"number": 2.834, "distance_angstrom": 1.641}, "N": {"number": 1.171, "distance_angstrom": 1.722}}}, "small_cells": {"asked": 6, "relaxed": 6, "with_hse06": 6, "whose_relaxation_ended_early": 0, "with_crystalline_order": 0}, "run_times": ["a learned potential's quench at 7 K/ps in LAMMPS, 4 melts to a run, 4 runs (398 to 400 atoms): 4,118 to 4,441 s each on 4 vCPUs (AMD EPYC).", "a learned potential's quench of 6 small cells in LAMMPS (78 atoms): 321 s on 4 vCPUs (AMD EPYC).", "r²SCAN relaxation, 6 runs (78 atoms): 26 to 89 s each on 16 vCPUs (Intel Xeon).", "r²SCAN single point, 6 runs (78 atoms): 7 to 18 s each on 16 vCPUs (Intel Xeon).", "HSE06 single point, 6 runs (78 atoms): 21 to 33 s each on 16 vCPUs (Intel Xeon)."]}